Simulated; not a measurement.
{"formula": "ZrSiS", "space_group": "P4/nmm", "property": "a first look at the phonon spectrum and its stability", "method": {"name": "harmonic phonons in a learned potential, starting from the crystal as relaxed in r²SCAN", "program": "the learned potential PET-OMat", "settings": {"potential": "PET-OMat"}, "run_in": "PET-OMat", "by_quantity": ["standard entropy: PET-OMat, harmonic, on a structure that the potential relaxed and DFT didn't, at 298 K", "heat capacity: PET-OMat, harmonic, at constant volume, on a structure that the potential relaxed and DFT didn't, at 298 K", "highest phonon at Γ without LO–TO splitting: PET-OMat, harmonic, on a structure that the potential relaxed and DFT didn't"], "in_general": "The potential, and not DFT, relaxes the crystal. Force constants come from moving each atom in a supercell. A potential has no electric fields or spins, so the LO–TO splitting is missing. In PET-MAD, 14 of 217 non-magnetic crystals known at room temperature have imaginary modes, and nine in ten of the stable ones' entropies lie within 8% of measured ones (CRC Handbook; Robie and Hemingway, 1995). The potential gives the forces, and no DFT is run. Our own scripts relax the crystal, and find the force constants and frequencies at the calculated wavevectors. phonopy interpolates, and the scripts sum over its modes."}, "notes": ["Dispersion: every mode's frequency in cm⁻¹ along three lines from Γ, in the reciprocal axes of the conventional cell, up to the wave that doubles the primitive cell. A point with * is interpolated."], "values": {"has_no_imaginary_phonon_by_a_learned_potential": true, "lowest_optical_phonon_at_Γ_(negative_if_imaginary)_by_a_learned_potential_in_cm⁻¹": 135, "highest_phonon_at_Γ_without_the_LO_shift_by_a_learned_potential_in_cm⁻¹": 335, "lowest_phonon_among_the_waves_that_double_the_cell_(negative_if_imaginary)_by_a_learned_potential_in_cm⁻¹": 72, "most_imaginary_phonon_(negative_or_0_if_there_is_none)_by_a_learned_potential_in_cm⁻¹": 0, "top_of_the_phonon_spectrum_by_a_learned_potential_in_cm⁻¹": 377, "mean_phonon_frequency_by_a_learned_potential_in_cm⁻¹": 255, "ratio_of_the_lowest_phonon_gap's_upper_edge_to_its_lower_(1_if_there_is_no_gap)_by_a_learned_potential": 1, "zero-point_energy_by_a_learned_potential_in_meV_per_atom": 47.4, "vibrational_entropy_at_298_K_by_a_learned_potential_in_J/(K·mol_of_atoms)": 22.7, "harmonic_heat_capacity_at_298_K_by_a_learned_potential_in_J/(K·mol_of_atoms)": 21.9}, "structure": {"origin_choice": 2, "cell": {"a": 3.549, "c": 8.145}, "sites": [["Zr", "2c", 0.25, 0.25, 0.2684], ["Si", "2a", 0.75, 0.25, 0], ["S", "2c", 0.25, 0.25, 0.6228]], "relaxed_in": "r²SCAN", "starting_structure": "a measured one from the Crystallography Open Database"}, "notes_on_the_results": {"notes": ["Harmonic phonons in the learned potential PET-OMat, which learned PBE, from moving each atom in a supercell at least 14 Å across. The potential itself relaxed the crystal, to 17.13 Å³ per atom, and every value here is for that structure, which DFT didn't relax.", "Stability: no mode is imaginary at the wavevectors that were calculated, and the interpolation finds none between them, though it can miss a weak instability to a uniform strain.", "At Γ the optical modes are at 135 (×2), 195, 206 (×2), 273, 281 (×2), 298, 305, 315 (×2), 321 (×2) and 335 cm⁻¹. The whole spectrum's top is 377 cm⁻¹.", "On the zone's boundary, where a wave doubles the cell, the lowest mode at each point is 72 cm⁻¹ at Z, 165 cm⁻¹ at R, 168 cm⁻¹ at M, 173 cm⁻¹ at X and 176 cm⁻¹ at A. The softest has 64% of its kinetic energy on Zr, 25% on Si and 11% on S, and moves the atoms mostly perpendicular to c. Si moves furthest.", "The spectrum has no gap wider than 6 cm⁻¹.", "The mean frequency is 255 cm⁻¹. By element it is 189 for Zr, 303 for Si and 273 for S. At 298 K the root-mean-square displacement along one axis, averaged over all directions, is 0.058 Å for Zr, 0.066 Å for Si and 0.067 Å for S.", "The zero-point energy is 47.4 meV per atom, and the vibrational free energy, with it, is 17 meV per atom at 298 K, −82 at 600 K and −271 at 1000 K. At 298 K the entropy is 22.7 and the heat capacity at constant volume 21.9 J/(K·mol of atoms), which is 88% of 3R. These leave out anharmonicity, thermal expansion and any part of the electrons or spins.", "Along (ζ, 0, 0), ζ = 0: 0 (×3), 135 (×2), 195, 206 (×2), 273, 281 (×2), 298, 305, 315 (×2), 321 (×2), 335; ζ = 1/8*: 50, 58, 84, 141, 147, 187, 216, 231, 268, 279, 282, 298, 306, 310, 318, 329, 331, 340; ζ = 1/4: 100, 110, 151, 156, 173, 185, 240, 258, 271, 275, 275, 297, 299, 320, 323, 335, 340, 365; ζ = 3/8*: 145, 152, 171, 178, 196, 202, 244, 249, 269, 272, 283, 300, 319, 320, 333, 335, 340, 374; ζ = 1/2: 173 (×2), 174 (×2), 210 (×2), 237 (×2), 272 (×2), 306 (×2), 310 (×2), 340 (×2), 357 (×2).", "Along (ζ, ζ, 0), ζ = 0: as above; ζ = 1/8*: 69, 70, 120, 145, 159, 185, 215, 253, 265, 278, 281, 302, 303, 313, 316, 326, 341, 342; ζ = 1/4: 123, 135, 164, 188, 191, 195, 220, 253, 259, 280, 305, 309, 311, 317, 326, 327, 332, 354; ζ = 3/8*: 157, 176, 179, 186, 195, 197, 226, 255, 257, 258, 280, 289, 314, 323, 326, 331, 366, 375; ζ = 1/2: 168 (×2), 184 (×2), 194 (×2), 219 (×2), 267 (×2), 280 (×2), 315 (×2), 334 (×2), 368 (×2).", "Along (0, 0, ζ), ζ = 0: as above; ζ = 1/8*: 22 (×2), 32, 132 (×2), 190, 208 (×2), 273, 281 (×2), 298, 303, 315 (×2), 321 (×2), 336; ζ = 1/4*: 43 (×2), 64, 122 (×2), 179, 211 (×2), 276, 280 (×2), 298, 298, 314 (×2), 321 (×2), 337; ζ = 3/8*: 62 (×2), 91, 109 (×2), 163, 213 (×2), 280, 280 (×2), 292, 298, 314 (×2), 321 (×2), 339; ζ = 1/2: 72 (×2), 100 (×2), 106, 152, 214 (×2), 280 (×2), 284, 286, 298, 314 (×2), 321 (×2), 339."]}, "run_times": {"this_calculation": ["The learned potential PET-OMat, relaxation, and finite-displacement phonons in a supercell (192 atoms, 36 displacements): 28 s on 4 vCPUs (AMD EPYC).", "phonopy, phonon spectrum and thermal properties from given force constants (6 atoms): 2 s on 4 vCPUs (AMD EPYC).", "phonopy, phonon dispersion from given force constants (6 atoms): 2 s on 4 vCPUs (AMD EPYC).", "Together these used 2.1 vCPU-minutes."]}}